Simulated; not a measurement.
{"material": "amorphous Mg₀.₈La₀.₂O₁.₁ on 4H-SiC", "family": "amorphous insulators on GaN and silicon carbide", "design": {"channel": "4H-SiC", "host": "Mg", "guest": "La", "share": 0.2, "nitrogen": 0}, "what": "one periodic stack of amorphous Mg₀.₈La₀.₂O₁.₁ and 4H-SiC(0001), with two interfaces", "formula": "La10Mg40C120H24O67Si120", "method": "Quenched from the melt with the learned potential PET-MAD, and partly relaxed in r²SCAN with the channel's inner planes held. The barriers use this stack's line-up, HSE06 edges for the channel, and dielectric-dependent PBE0 edges for the vibrating glass. The channel is two mirrored halves, whose backs are capped with hydrogen and face each other across a gap.", "check_against_measurements": {"summary": "Barriers for holes were compared with 18 photoemission values from three groups, mostly of simple oxides on GaN. A change of insulator within one group's values was 0.63 eV off, against 1.03 eV for predicting no change, but among the metal oxides alone it was hardly better than predicting no change. Barriers for electrons failed the same check (1.6 eV off, no better than no change), and oxynitrides, the interface's own dipole and the other properties are unchecked.", "properties": {"barrier for holes": {"bar": "missed, with an error in a change of 0.63 eV, where 0.5 was allowed and predicting no change gives 1.03", "least_change_taken_as_resolved": "0.65 eV"}}, "failed": {"barrier for electrons": "an error in a change of 1.63 eV, against a bar of 0.50 and 1.60 for predicting no change"}}, "known_limit": "Against 12 measured cases on GaN and SiC, ten of this method's conduction edges were within about 0.8 eV, as often high as low. MgO's was about 3 eV too low, and that of an oxide of Al and Ti 1.5 eV too high. So a change in the barrier for electrons between insulators was no better than predicting none.", "caveats": ["By our own rule, a cell is partly crystallised if its cations' strongest Bragg peak is over half a perfect crystal's. Glassy ones have 0.15 to 0.4 of it, and some lie between.", "The hybrid's gaps of these glasses can miss those of real films by about 2 eV either way. Silica's is 9.9 eV against a measured 8.9 (Afanas'ev and Stesmans, 2000), and MgO's barriers on GaN are 2.3 eV for holes and 0.1 for electrons, against a measured 1.2 and 2.8 (Supardan and colleagues, 2019)."], "why_null": "On GaN, this method put the conduction edge about 3 eV too low for MgO, and 1.5 eV too high for an oxide of Al and Ti, so it gives no barrier for electrons for insulators like those.", "quench_ps": 13.8, "partly_crystallised": false, "strongest_bragg_peak_of_the_cations": 0.178, "barriers_ev": {"electrons": null, "holes": 2.462}, "r2scan_gap_at_one_k_point_ev": 1.098, "largest_force_left_ev_angstrom": 0.088, "structure_from_learned_potential": {"lattice_angstrom": [[9.228, 5.328, 0.0], [-9.228, 5.328, 0.0], [0.0, 0.0, 45.552]], "sites_fractional": [["Si", 0.9976, 0.5015, 0.6017], ["Si", 0.1696, 0.8363, 0.6015], ["Si", 0.9993, 0.0005, 0.6017], ["Si", 0.1666, 0.3328, 0.5977], ["Si", 0.3321, 0.6673, 0.6017], ["Si", 0.3322, 0.1693, 0.6007], ["Si", 0.4996, 0.4988, 0.601], ["Si", 0.6702, 0.8329, 0.6031], ["Si", 0.4986, 0.9992, 0.6017], ["Si", 0.6611, 0.332, 0.6036], ["Si", 0.8346, 0.6659, 0.6028], ["Si", 0.8313, 0.1649, 0.6024], ["C", 0.1664, 0.6675, 0.5877], ["C", 0.334, 0.0017, 0.5873], ["C", 0.1643, 0.166, 0.5864], ["C", 0.3334, 0.5017, 0.587], ["C", 0.5013, 0.8325, 0.5884], ["C", 0.4994, 0.3339, 0.5871], ["C", 0.6679, 0.6666, 0.5881], ["C", 0.8327, 1.0, 0.588], ["C", 0.6662, 0.1674, 0.5883], ["C", 0.8298, 0.4976, 0.5882], ["C", 0.0009, 0.834, 0.5879], ["C", 0.9977, 0.3333, 0.588], ["Si", 0.1666, 0.6671, 0.5465], ["Si", 0.3335, 0.0002, 0.5463], ["Si", 0.1661, 0.1664, 0.5456], ["Si", 0.3334, 0.5003, 0.5459], ["Si", 0.5005, 0.8332, 0.5468], ["Si", 0.5006, 0.3335, 0.5463], ["Si", 0.6672, 0.6669, 0.5468], ["Si", 0.8326, 0.9996, 0.5467], ["Si", 0.6665, 0.167, 0.5469], ["Si", 0.8321, 0.4994, 0.5469], ["Si", 1.0, 0.8332, 0.5467], ["Si", 0.9993, 0.3331, 0.5463], ["C", 0.1667, 0.5, 0.5326], ["C", 0.3333, 0.8333, 0.5326], ["C", 0.1667, 1.0, 0.5326], ["C", 0.3333, 0.3333, 0.5326], ["C", 0.5, 0.6667, 0.5326], ["C", 0.5, 0.1667, 0.5326], ["C", 0.6667, 0.5, 0.5326], ["C", 0.8333, 0.8333, 0.5326], ["C", 0.6667, 1.0, 0.5326], ["C", 0.8333, 0.3333, 0.5326], ["C", 0.0, 0.6667, 0.5326], ["C", 0.0, 0.1667, 0.5326], ["Si", 0.1667, 0.5, 0.4911], ["Si", 0.3333, 0.8333, 0.4911], ["Si", 0.1667, 1.0, 0.4911], ["Si", 0.3333, 0.3333, 0.4911], ["Si", 0.5, 0.6667, 0.4911], ["Si", 0.5, 0.1667, 0.4911], ["Si", 0.6667, 0.5, 0.4911], ["Si", 0.8333, 0.8333, 0.4911], ["Si", 0.6667, 1.0, 0.4911], ["Si", 0.8333, 0.3333, 0.4911], ["Si", 0.0, 0.6667, 0.4911], ["Si", 0.0, 0.1667, 0.4911], ["C", 0.1667, 0.6667, 0.4772], ["C", 0.3333, 0.0, 0.4772], ["C", 0.1667, 0.1667, 0.4772], ["C", 0.3333, 0.5, 0.4772], ["C", 0.5, 0.8333, 0.4772], ["C", 0.5, 0.3333, 0.4772], ["C", 0.6667, 0.6667, 0.4772], ["C", 0.8333, 0.0, 0.4772], ["C", 0.6667, 0.1667, 0.4772], ["C", 0.8333, 0.5, 0.4772], ["C", 0.0, 0.8333, 0.4772], ["C", 0.0, 0.3333, 0.4772], ["Si", 0.1667, 0.6667, 0.4358], ["Si", 0.3333, 0.0, 0.4358], ["Si", 0.1667, 0.1667, 0.4358], ["Si", 0.3333, 0.5, 0.4358], ["Si", 0.5, 0.8333, 0.4358], ["Si", 0.5, 0.3333, 0.4358], ["Si", 0.6667, 0.6667, 0.4358], ["Si", 0.8333, 0.0, 0.4358], ["Si", 0.6667, 0.1667, 0.4358], ["Si", 0.8333, 0.5, 0.4358], ["Si", 0.0, 0.8333, 0.4358], ["Si", 0.0, 0.3333, 0.4358], ["C", 1.0, 0.5, 0.4221], ["C", 0.1667, 0.8333, 0.4221], ["C", 0.0, 0.0, 0.4221], ["C", 0.1667, 0.3333, 0.4221], ["C", 0.3333, 0.6667, 0.4221], ["C", 0.3333, 0.1667, 0.4221], ["C", 0.5, 0.5, 0.4221], ["C", 0.6667, 0.8333, 0.4221], ["C", 0.5, 1.0, 0.4221], ["C", 0.6667, 0.3333, 0.4221], ["C", 0.8333, 0.6667, 0.4221], ["C", 0.8333, 0.1667, 0.4221], ["Si", 1.0, 0.5, 0.3805], ["Si", 0.1667, 0.8333, 0.3805], ["Si", 0.0, 0.0, 0.3805], ["Si", 0.1667, 0.3333, 0.3805], ["Si", 0.3333, 0.6667, 0.3805], ["Si", 0.3333, 0.1667, 0.3805], ["Si", 0.5, 0.5, 0.3805], ["Si", 0.6667, 0.8333, 0.3805], ["Si", 0.5, 1.0, 0.3805], ["Si", 0.6667, 0.3333, 0.3805], ["Si", 0.8333, 0.6667, 0.3805], ["Si", 0.8333, 0.1667, 0.3805], ["C", 0.1667, 0.6667, 0.3667], ["C", 0.3333, 0.0, 0.3667], ["C", 0.1667, 0.1667, 0.3667], ["C", 0.3333, 0.5, 0.3667], ["C", 0.5, 0.8333, 0.3667], ["C", 0.5, 0.3333, 0.3667], ["C", 0.6667, 0.6667, 0.3667], ["C", 0.8333, 0.0, 0.3667], ["C", 0.6667, 0.1667, 0.3667], ["C", 0.8333, 0.5, 0.3667], ["C", 0.0, 0.8333, 0.3667], ["C", 0.0, 0.3333, 0.3667], ["H", 0.1667, 0.6667, 0.3432], ["H", 0.3333, 0.0, 0.3432], ["H", 0.1667, 0.1667, 0.3432], ["H", 0.3333, 0.5, 0.3432], ["H", 0.5, 0.8333, 0.3432], ["H", 0.5, 0.3333, 0.3432], ["H", 0.6667, 0.6667, 0.3432], ["H", 0.8333, 0.0, 0.3432], ["H", 0.6667, 0.1667, 0.3432], ["H", 0.8333, 0.5, 0.3432], ["H", 0.0, 0.8333, 0.3432], ["H", 0.0, 0.3333, 0.3432], ["Si", 0.9981, 0.5027, 0.9995], ["Si", 0.1697, 0.8387, 0.0005], ["Si", 0.0003, 0.0024, 0.9989], ["Si", 0.1632, 0.3379, 0.9998], ["Si", 0.3336, 0.6711, 0.9999], ["Si", 0.3327, 0.1691, 0.9997], ["Si", 0.5001, 0.5021, 0.0002], ["Si", 0.6706, 0.8335, 0.9999], ["Si", 0.5025, 0.0017, 0.9998], ["Si", 0.6656, 0.3337, 0.9985], ["Si", 0.8346, 0.6667, 0.0005], ["Si", 0.8343, 0.1713, 0.9987], ["C", 0.1662, 0.6694, 0.0136], ["C", 0.3367, 0.0044, 0.0137], ["C", 0.1663, 0.1702, 0.013], ["C", 0.3324, 0.5022, 0.0134], ["C", 0.5031, 0.8355, 0.0134], ["C", 0.4994, 0.3348, 0.0133], ["C", 0.6673, 0.6673, 0.014], ["C", 0.8342, 0.0032, 0.0129], ["C", 0.6678, 0.1684, 0.0132], ["C", 0.8316, 0.4994, 0.0138], ["C", 0.0011, 0.8365, 0.0135], ["C", 0.9982, 0.3358, 0.0136], ["Si", 0.1664, 0.667, 0.0551], ["Si", 0.3341, 0.001, 0.0553], ["Si", 0.1666, 0.1673, 0.0549], ["Si", 0.333, 0.5002, 0.0551], ["Si", 0.5007, 0.8338, 0.0551], ["Si", 0.5, 0.3335, 0.055], ["Si", 0.6667, 0.6667, 0.0554], ["Si", 0.8335, 0.0008, 0.0548], ["Si", 0.6671, 0.1671, 0.0549], ["Si", 0.8328, 0.4995, 0.0551], ["Si", 0.0002, 0.834, 0.0551], ["Si", 0.9994, 0.3336, 0.0552], ["C", 0.1667, 0.5, 0.069], ["C", 0.3333, 0.8333, 0.069], ["C", 0.1667, 1.0, 0.069], ["C", 0.3333, 0.3333, 0.069], ["C", 0.5, 0.6667, 0.069], ["C", 0.5, 0.1667, 0.069], ["C", 0.6667, 0.5, 0.069], ["C", 0.8333, 0.8333, 0.069], ["C", 0.6667, 1.0, 0.069], ["C", 0.8333, 0.3333, 0.069], ["C", 0.0, 0.6667, 0.069], ["C", 0.0, 0.1667, 0.069], ["Si", 0.1667, 0.5, 0.1105], ["Si", 0.3333, 0.8333, 0.1105], ["Si", 0.1667, 1.0, 0.1105], ["Si", 0.3333, 0.3333, 0.1105], ["Si", 0.5, 0.6667, 0.1105], ["Si", 0.5, 0.1667, 0.1105], ["Si", 0.6667, 0.5, 0.1105], ["Si", 0.8333, 0.8333, 0.1105], ["Si", 0.6667, 1.0, 0.1105], ["Si", 0.8333, 0.3333, 0.1105], ["Si", 0.0, 0.6667, 0.1105], ["Si", 0.0, 0.1667, 0.1105], ["C", 0.1667, 0.6667, 0.1244], ["C", 0.3333, 0.0, 0.1244], ["C", 0.1667, 0.1667, 0.1244], ["C", 0.3333, 0.5, 0.1244], ["C", 0.5, 0.8333, 0.1244], ["C", 0.5, 0.3333, 0.1244], ["C", 0.6667, 0.6667, 0.1244], ["C", 0.8333, 0.0, 0.1244], ["C", 0.6667, 0.1667, 0.1244], ["C", 0.8333, 0.5, 0.1244], ["C", 0.0, 0.8333, 0.1244], ["C", 0.0, 0.3333, 0.1244], ["Si", 0.1667, 0.6667, 0.1658], ["Si", 0.3333, 0.0, 0.1658], ["Si", 0.1667, 0.1667, 0.1658], ["Si", 0.3333, 0.5, 0.1658], ["Si", 0.5, 0.8333, 0.1658], ["Si", 0.5, 0.3333, 0.1658], ["Si", 0.6667, 0.6667, 0.1658], ["Si", 0.8333, 0.0, 0.1658], ["Si", 0.6667, 0.1667, 0.1658], ["Si", 0.8333, 0.5, 0.1658], ["Si", 0.0, 0.8333, 0.1658], ["Si", 0.0, 0.3333, 0.1658], ["C", 1.0, 0.5, 0.1795], ["C", 0.1667, 0.8333, 0.1795], ["C", 0.0, 0.0, 0.1795], ["C", 0.1667, 0.3333, 0.1795], ["C", 0.3333, 0.6667, 0.1795], ["C", 0.3333, 0.1667, 0.1795], ["C", 0.5, 0.5, 0.1795], ["C", 0.6667, 0.8333, 0.1795], ["C", 0.5, 1.0, 0.1795], ["C", 0.6667, 0.3333, 0.1795], ["C", 0.8333, 0.6667, 0.1795], ["C", 0.8333, 0.1667, 0.1795], ["Si", 1.0, 0.5, 0.2211], ["Si", 0.1667, 0.8333, 0.2211], ["Si", 0.0, 0.0, 0.2211], ["Si", 0.1667, 0.3333, 0.2211], ["Si", 0.3333, 0.6667, 0.2211], ["Si", 0.3333, 0.1667, 0.2211], ["Si", 0.5, 0.5, 0.2211], ["Si", 0.6667, 0.8333, 0.2211], ["Si", 0.5, 1.0, 0.2211], ["Si", 0.6667, 0.3333, 0.2211], ["Si", 0.8333, 0.6667, 0.2211], ["Si", 0.8333, 0.1667, 0.2211], ["C", 0.1667, 0.6667, 0.2349], ["C", 0.3333, 0.0, 0.2349], ["C", 0.1667, 0.1667, 0.2349], ["C", 0.3333, 0.5, 0.2349], ["C", 0.5, 0.8333, 0.2349], ["C", 0.5, 0.3333, 0.2349], ["C", 0.6667, 0.6667, 0.2349], ["C", 0.8333, 0.0, 0.2349], ["C", 0.6667, 0.1667, 0.2349], ["C", 0.8333, 0.5, 0.2349], ["C", 0.0, 0.8333, 0.2349], ["C", 0.0, 0.3333, 0.2349], ["H", 0.1667, 0.6667, 0.2584], ["H", 0.3333, 0.0, 0.2584], ["H", 0.1667, 0.1667, 0.2584], ["H", 0.3333, 0.5, 0.2584], ["H", 0.5, 0.8333, 0.2584], ["H", 0.5, 0.3333, 0.2584], ["H", 0.6667, 0.6667, 0.2584], ["H", 0.8333, 0.0, 0.2584], ["H", 0.6667, 0.1667, 0.2584], ["H", 0.8333, 0.5, 0.2584], ["H", 0.0, 0.8333, 0.2584], ["H", 0.0, 0.3333, 0.2584], ["Mg", 0.1604, 0.1828, 0.9432], ["Mg", 0.9593, 0.4642, 0.8753], ["O", 0.6805, 0.8285, 0.9632], ["Mg", 0.9788, 0.9007, 0.7212], ["O", 0.5837, 0.605, 0.7504], ["O", 0.5037, 0.1983, 0.751], ["O", 0.0366, 0.2085, 0.6859], ["O", 0.8084, 0.5045, 0.8635], ["Mg", 0.4559, 0.3319, 0.6634], ["Mg", 0.5359, 0.5147, 0.7884], ["O", 0.6501, 0.545, 0.6927], ["O", 0.0229, 0.8324, 0.6849], ["O", 0.8164, 0.9081, 0.8532], ["O", 0.6389, 0.3169, 0.6391], ["O", 0.3375, 0.416, 0.6906], ["Mg", 0.6607, 0.1613, 0.6568], ["La", 0.3128, 0.7226, 0.8834], ["O", 0.004, 0.0079, 0.6371], ["O", 0.1479, 0.0979, 0.74], ["O", 0.8038, 0.8829, 0.7838], ["La", 0.5758, 0.2261, 0.8044], ["O", 0.2858, 0.424, 0.858], ["O", 0.0922, 0.6022, 0.8395], ["Mg", 0.3304, 0.5082, 0.9444], ["Mg", 0.4433, 0.3961, 0.8424], ["O", 0.3301, 0.9998, 0.8046], ["O", 0.4913, 0.6593, 0.8037], ["O", 0.5009, 0.5044, 0.9639], ["O", 0.7197, 0.5072, 0.7931], ["O", 0.1812, 0.8531, 0.9647], ["Mg", 0.1721, 0.7941, 0.8144], ["O", 0.8479, 0.6659, 0.638], ["Mg", 0.8438, 0.7226, 0.7787], ["O", 0.3192, 0.1746, 0.6354], ["Mg", 0.3875, 0.9069, 0.77], ["La", 0.0187, 0.6956, 0.9319], ["O", 0.6517, 0.3194, 0.963], ["O", 0.2631, 0.8917, 0.9039], ["O", 0.92, 0.6988, 0.7423], ["O", 0.4816, 0.7337, 0.6944], ["O", 0.1334, 0.6233, 0.6906], ["La", 0.8875, 0.1687, 0.7788], ["O", 0.2909, 0.8791, 0.7313], ["O", 0.8358, 0.6649, 0.965], ["O", 0.1554, 0.3451, 0.9632], ["O", 0.6634, 0.9875, 0.9168], ["Mg", 0.6435, 0.9069, 0.7109], ["O", 0.5022, 0.996, 0.9633], ["La", 0.1397, 0.4265, 0.666], ["Mg", 0.4944, 0.5718, 0.7118], ["Mg", 0.6838, 0.6577, 0.941], ["O", 0.1275, 0.3672, 0.7727], ["O", 0.8074, 0.3054, 0.7477], ["O", 0.4893, 0.4959, 0.6363], ["Mg", 0.9307, 0.9329, 0.8183], ["Mg", 0.75, 0.6357, 0.8802], ["O", 0.8105, 0.2948, 0.9003], ["O", 0.3131, 0.3363, 0.9162], ["Mg", 0.6048, 0.7876, 0.7715], ["Mg", 0.3519, 0.0866, 0.8828], ["Mg", 0.803, 0.7402, 0.6734], ["Mg", 0.8393, 0.0111, 0.94], ["O", 0.9801, 0.7766, 0.8119], ["Mg", 0.2028, 0.2221, 0.7046], ["Mg", 0.2443, 0.1143, 0.8244], ["O", 0.4865, 0.2411, 0.8527], ["O", 0.1796, 0.8421, 0.6374], ["O", 0.3258, 0.1663, 0.9629], ["O", 0.6796, 0.8265, 0.639], ["O", 0.4502, 0.6617, 0.9136], ["O", 0.1732, 0.077, 0.8656], ["O", 0.9939, 0.5034, 0.9638], ["O", 0.8302, 0.1638, 0.6383], ["Mg", 0.4549, 0.5079, 0.8926], ["O", 0.0019, 0.5065, 0.637], ["Mg", 0.5021, 0.6642, 0.6558], ["Mg", 0.9812, 0.3579, 0.9357], ["O", 0.4984, 0.175, 0.9138], ["Mg", 0.9732, 0.9588, 0.8844], ["La", 0.2353, 0.5166, 0.8118], ["O", 0.7704, 0.1981, 0.8174], ["Mg", 0.6057, 0.7606, 0.8396], ["O", 0.4977, 0.9967, 0.6372], ["La", 0.3571, 0.8598, 0.6783], ["Mg", 0.65, 0.3423, 0.8886], ["Mg", 0.6616, 0.1648, 0.9375], ["La", 0.1066, 0.6429, 0.7392], ["O", 0.382, 0.3238, 0.8017], ["O", 0.8131, 0.9006, 0.6992], ["O", 0.3214, 0.1345, 0.69], ["Mg", 0.8842, 0.045, 0.6651], ["O", 0.2399, 0.7115, 0.7835], ["Mg", 0.1751, 0.2549, 0.8833], ["O", 0.8732, 0.7839, 0.9076], ["Mg", 0.8816, 0.5746, 0.8255], ["Mg", 0.5176, 0.83, 0.9429], ["Mg", 0.2034, 0.2293, 0.7743], ["La", 0.7027, 0.4622, 0.7343], ["Mg", 0.3181, 0.0755, 0.7302], ["O", 0.0995, 0.5329, 0.9066], ["O", 0.6225, 0.4947, 0.9105], ["Mg", 0.1657, 0.0069, 0.6594], ["O", 0.0776, 0.1208, 0.8062], ["O", 0.3421, 0.6771, 0.9643], ["Mg", 0.3461, 0.0074, 0.942], ["O", 0.5911, 0.9499, 0.7541], ["O", 0.0011, 0.0133, 0.963], ["O", 0.3344, 0.6627, 0.6377], ["O", 0.5822, 0.5853, 0.8565], ["O", 0.6131, 0.0613, 0.6945], ["La", 0.7288, 0.066, 0.8711], ["Mg", 0.495, 0.3346, 0.9399], ["Mg", 0.0179, 0.6746, 0.6601], ["O", 0.5131, 0.8679, 0.8542], ["O", 0.9987, 0.1312, 0.9074], ["O", 0.8369, 0.1783, 0.9618], ["Mg", 0.6309, 0.1349, 0.7339]]}, "structure_after_r2scan": {"lattice_angstrom": [[9.228, 5.328, 0.0], [-9.228, 5.328, 0.0], [0.0, 0.0, 45.552]], "sites_fractional": [["Si", 0.9983, 0.5015, 0.602], ["Si", 0.1701, 0.8355, 0.6017], ["Si", 0.998, 0.9979, 0.602], ["Si", 0.1668, 0.331, 0.5923], ["Si", 0.3318, 0.6678, 0.602], ["Si", 0.3335, 0.1685, 0.601], ["Si", 0.5009, 0.4977, 0.6015], ["Si", 0.6708, 0.8324, 0.6033], ["Si", 0.4986, 0.9978, 0.602], ["Si", 0.6616, 0.3309, 0.6039], ["Si", 0.8351, 0.6649, 0.6031], ["Si", 0.8309, 0.1628, 0.6026], ["C", 0.1664, 0.6667, 0.5879], ["C", 0.3344, 0.0013, 0.5876], ["C", 0.1644, 0.1635, 0.5865], ["C", 0.3335, 0.5007, 0.5876], ["C", 0.5013, 0.8315, 0.5887], ["C", 0.4998, 0.3332, 0.5875], ["C", 0.6679, 0.6656, 0.5885], ["C", 0.8331, 0.9993, 0.5882], ["C", 0.6667, 0.1664, 0.5887], ["C", 0.8305, 0.4966, 0.5886], ["C", 0.0012, 0.8332, 0.5882], ["C", 0.9986, 0.3323, 0.5886], ["Si", 0.1666, 0.6675, 0.5466], ["Si", 0.3339, 0.0003, 0.5465], ["Si", 0.1661, 0.1651, 0.5451], ["Si", 0.3342, 0.5009, 0.5454], ["Si", 0.5004, 0.8333, 0.547], ["Si", 0.5011, 0.3334, 0.5465], ["Si", 0.6675, 0.6665, 0.547], ["Si", 0.8323, 0.9989, 0.5468], ["Si", 0.6663, 0.1664, 0.5471], ["Si", 0.8323, 0.4995, 0.5471], ["Si", 0.9997, 0.8329, 0.5468], ["Si", 0.9988, 0.333, 0.5456], ["C", 0.1667, 0.5, 0.5326], ["C", 0.3333, 0.8333, 0.5326], ["C", 0.1667, 1.0, 0.5326], ["C", 0.3333, 0.3333, 0.5326], ["C", 0.5, 0.6667, 0.5326], ["C", 0.5, 0.1667, 0.5326], ["C", 0.6667, 0.5, 0.5326], ["C", 0.8333, 0.8333, 0.5326], ["C", 0.6667, 1.0, 0.5326], ["C", 0.8333, 0.3333, 0.5326], ["C", 0.0, 0.6667, 0.5326], ["C", 0.0, 0.1667, 0.5326], ["Si", 0.1667, 0.5, 0.4911], ["Si", 0.3333, 0.8333, 0.4911], ["Si", 0.1667, 1.0, 0.4911], ["Si", 0.3333, 0.3333, 0.4911], ["Si", 0.5, 0.6667, 0.4911], ["Si", 0.5, 0.1667, 0.4911], ["Si", 0.6667, 0.5, 0.4911], ["Si", 0.8333, 0.8333, 0.4911], ["Si", 0.6667, 1.0, 0.4911], ["Si", 0.8333, 0.3333, 0.4911], ["Si", 0.0, 0.6667, 0.4911], ["Si", 0.0, 0.1667, 0.4911], ["C", 0.1667, 0.6667, 0.4772], ["C", 0.3333, 0.0, 0.4772], ["C", 0.1667, 0.1667, 0.4772], ["C", 0.3333, 0.5, 0.4772], ["C", 0.5, 0.8333, 0.4772], ["C", 0.5, 0.3333, 0.4772], ["C", 0.6667, 0.6667, 0.4772], ["C", 0.8333, 0.0, 0.4772], ["C", 0.6667, 0.1667, 0.4772], ["C", 0.8333, 0.5, 0.4772], ["C", 0.0, 0.8333, 0.4772], ["C", 0.0, 0.3333, 0.4772], ["Si", 0.1667, 0.6667, 0.4358], ["Si", 0.3333, 0.0, 0.4358], ["Si", 0.1667, 0.1667, 0.4358], ["Si", 0.3333, 0.5, 0.4358], ["Si", 0.5, 0.8333, 0.4358], ["Si", 0.5, 0.3333, 0.4358], ["Si", 0.6667, 0.6667, 0.4358], ["Si", 0.8333, 0.0, 0.4358], ["Si", 0.6667, 0.1667, 0.4358], ["Si", 0.8333, 0.5, 0.4358], ["Si", 0.0, 0.8333, 0.4358], ["Si", 0.0, 0.3333, 0.4358], ["C", 1.0, 0.5, 0.4221], ["C", 0.1667, 0.8333, 0.4221], ["C", 0.0, 0.0, 0.4221], ["C", 0.1667, 0.3333, 0.4221], ["C", 0.3333, 0.6667, 0.4221], ["C", 0.3333, 0.1667, 0.4221], ["C", 0.5, 0.5, 0.4221], ["C", 0.6667, 0.8333, 0.4221], ["C", 0.5, 1.0, 0.4221], ["C", 0.6667, 0.3333, 0.4221], ["C", 0.8333, 0.6667, 0.4221], ["C", 0.8333, 0.1667, 0.4221], ["Si", 1.0, 0.5, 0.3805], ["Si", 0.1667, 0.8333, 0.3805], ["Si", 0.0, 0.0, 0.3805], ["Si", 0.1667, 0.3333, 0.3805], ["Si", 0.3333, 0.6667, 0.3805], ["Si", 0.3333, 0.1667, 0.3805], ["Si", 0.5, 0.5, 0.3805], ["Si", 0.6667, 0.8333, 0.3805], ["Si", 0.5, 1.0, 0.3805], ["Si", 0.6667, 0.3333, 0.3805], ["Si", 0.8333, 0.6667, 0.3805], ["Si", 0.8333, 0.1667, 0.3805], ["C", 0.1667, 0.6667, 0.3667], ["C", 0.3333, 0.0, 0.3667], ["C", 0.1667, 0.1667, 0.3667], ["C", 0.3333, 0.5, 0.3667], ["C", 0.5, 0.8333, 0.3667], ["C", 0.5, 0.3333, 0.3667], ["C", 0.6667, 0.6667, 0.3667], ["C", 0.8333, 0.0, 0.3667], ["C", 0.6667, 0.1667, 0.3667], ["C", 0.8333, 0.5, 0.3667], ["C", 0.0, 0.8333, 0.3667], ["C", 0.0, 0.3333, 0.3667], ["H", 0.1667, 0.6667, 0.3432], ["H", 0.3333, 0.0, 0.3432], ["H", 0.1667, 0.1667, 0.3432], ["H", 0.3333, 0.5, 0.3432], ["H", 0.5, 0.8333, 0.3432], ["H", 0.5, 0.3333, 0.3432], ["H", 0.6667, 0.6667, 0.3432], ["H", 0.8333, 0.0, 0.3432], ["H", 0.6667, 0.1667, 0.3432], ["H", 0.8333, 0.5, 0.3432], ["H", 0.0, 0.8333, 0.3432], ["H", 0.0, 0.3333, 0.3432], ["Si", 0.9974, 0.5011, 0.0001], ["Si", 0.1681, 0.8364, 0.0009], ["Si", 0.9994, 0.0006, 0.9994], ["Si", 0.1624, 0.336, 0.0003], ["Si", 0.3326, 0.6692, 0.0003], ["Si", 0.3316, 0.1671, 0.0001], ["Si", 0.4997, 0.5004, 0.0005], ["Si", 0.6694, 0.8315, 0.0002], ["Si", 0.5012, 0.9998, 0.0002], ["Si", 0.6647, 0.332, 0.9989], ["Si", 0.8339, 0.6651, 0.0009], ["Si", 0.8333, 0.1694, 0.9992], ["C", 0.1657, 0.6679, 0.0138], ["C", 0.3354, 0.0025, 0.0139], ["C", 0.1656, 0.1686, 0.0133], ["C", 0.332, 0.5007, 0.0136], ["C", 0.5022, 0.8339, 0.0136], ["C", 0.4988, 0.3333, 0.0135], ["C", 0.6667, 0.6658, 0.0142], ["C", 0.8332, 0.0015, 0.0131], ["C", 0.6668, 0.1669, 0.0134], ["C", 0.8308, 0.4979, 0.0141], ["C", 0.0002, 0.8349, 0.0138], ["C", 0.9977, 0.3343, 0.0139], ["Si", 0.1662, 0.6666, 0.0552], ["Si", 0.334, 0.0006, 0.0553], ["Si", 0.1665, 0.1671, 0.055], ["Si", 0.3329, 0.4998, 0.0551], ["Si", 0.5006, 0.8335, 0.0551], ["Si", 0.4999, 0.3332, 0.055], ["Si", 0.6665, 0.6664, 0.0554], ["Si", 0.8331, 0.0003, 0.0549], ["Si", 0.6669, 0.1668, 0.0549], ["Si", 0.8326, 0.4991, 0.0552], ["Si", 1.0, 0.8337, 0.0552], ["Si", 0.9992, 0.3333, 0.0552], ["C", 0.1667, 0.5, 0.069], ["C", 0.3333, 0.8333, 0.069], ["C", 0.1667, 1.0, 0.069], ["C", 0.3333, 0.3333, 0.069], ["C", 0.5, 0.6667, 0.069], ["C", 0.5, 0.1667, 0.069], ["C", 0.6667, 0.5, 0.069], ["C", 0.8333, 0.8333, 0.069], ["C", 0.6667, 1.0, 0.069], ["C", 0.8333, 0.3333, 0.069], ["C", 0.0, 0.6667, 0.069], ["C", 0.0, 0.1667, 0.069], ["Si", 0.1667, 0.5, 0.1105], ["Si", 0.3333, 0.8333, 0.1105], ["Si", 0.1667, 1.0, 0.1105], ["Si", 0.3333, 0.3333, 0.1105], ["Si", 0.5, 0.6667, 0.1105], ["Si", 0.5, 0.1667, 0.1105], ["Si", 0.6667, 0.5, 0.1105], ["Si", 0.8333, 0.8333, 0.1105], ["Si", 0.6667, 1.0, 0.1105], ["Si", 0.8333, 0.3333, 0.1105], ["Si", 0.0, 0.6667, 0.1105], ["Si", 0.0, 0.1667, 0.1105], ["C", 0.1667, 0.6667, 0.1244], ["C", 0.3333, 0.0, 0.1244], ["C", 0.1667, 0.1667, 0.1244], ["C", 0.3333, 0.5, 0.1244], ["C", 0.5, 0.8333, 0.1244], ["C", 0.5, 0.3333, 0.1244], ["C", 0.6667, 0.6667, 0.1244], ["C", 0.8333, 0.0, 0.1244], ["C", 0.6667, 0.1667, 0.1244], ["C", 0.8333, 0.5, 0.1244], ["C", 0.0, 0.8333, 0.1244], ["C", 0.0, 0.3333, 0.1244], ["Si", 0.1667, 0.6667, 0.1658], ["Si", 0.3333, 0.0, 0.1658], ["Si", 0.1667, 0.1667, 0.1658], ["Si", 0.3333, 0.5, 0.1658], ["Si", 0.5, 0.8333, 0.1658], ["Si", 0.5, 0.3333, 0.1658], ["Si", 0.6667, 0.6667, 0.1658], ["Si", 0.8333, 0.0, 0.1658], ["Si", 0.6667, 0.1667, 0.1658], ["Si", 0.8333, 0.5, 0.1658], ["Si", 0.0, 0.8333, 0.1658], ["Si", 0.0, 0.3333, 0.1658], ["C", 1.0, 0.5, 0.1795], ["C", 0.1667, 0.8333, 0.1795], ["C", 0.0, 0.0, 0.1795], ["C", 0.1667, 0.3333, 0.1795], ["C", 0.3333, 0.6667, 0.1795], ["C", 0.3333, 0.1667, 0.1795], ["C", 0.5, 0.5, 0.1795], ["C", 0.6667, 0.8333, 0.1795], ["C", 0.5, 1.0, 0.1795], ["C", 0.6667, 0.3333, 0.1795], ["C", 0.8333, 0.6667, 0.1795], ["C", 0.8333, 0.1667, 0.1795], ["Si", 1.0, 0.5, 0.2211], ["Si", 0.1667, 0.8333, 0.2211], ["Si", 0.0, 0.0, 0.2211], ["Si", 0.1667, 0.3333, 0.2211], ["Si", 0.3333, 0.6667, 0.2211], ["Si", 0.3333, 0.1667, 0.2211], ["Si", 0.5, 0.5, 0.2211], ["Si", 0.6667, 0.8333, 0.2211], ["Si", 0.5, 1.0, 0.2211], ["Si", 0.6667, 0.3333, 0.2211], ["Si", 0.8333, 0.6667, 0.2211], ["Si", 0.8333, 0.1667, 0.2211], ["C", 0.1667, 0.6667, 0.2349], ["C", 0.3333, 0.0, 0.2349], ["C", 0.1667, 0.1667, 0.2349], ["C", 0.3333, 0.5, 0.2349], ["C", 0.5, 0.8333, 0.2349], ["C", 0.5, 0.3333, 0.2349], ["C", 0.6667, 0.6667, 0.2349], ["C", 0.8333, 0.0, 0.2349], ["C", 0.6667, 0.1667, 0.2349], ["C", 0.8333, 0.5, 0.2349], ["C", 0.0, 0.8333, 0.2349], ["C", 0.0, 0.3333, 0.2349], ["H", 0.1667, 0.6667, 0.2584], ["H", 0.3333, 0.0, 0.2584], ["H", 0.1667, 0.1667, 0.2584], ["H", 0.3333, 0.5, 0.2584], ["H", 0.5, 0.8333, 0.2584], ["H", 0.5, 0.3333, 0.2584], ["H", 0.6667, 0.6667, 0.2584], ["H", 0.8333, 0.0, 0.2584], ["H", 0.6667, 0.1667, 0.2584], ["H", 0.8333, 0.5, 0.2584], ["H", 0.0, 0.8333, 0.2584], ["H", 0.0, 0.3333, 0.2584], ["Mg", 0.1588, 0.1795, 0.9436], ["Mg", 0.9526, 0.4516, 0.8761], ["O", 0.6782, 0.8257, 0.9635], ["Mg", 0.9803, 0.8954, 0.7217], ["O", 0.5825, 0.5999, 0.7506], ["O", 0.5027, 0.1943, 0.7521], ["O", 0.0368, 0.2085, 0.6861], ["O", 0.8064, 0.4975, 0.8639], ["Mg", 0.4585, 0.3293, 0.6629], ["Mg", 0.5362, 0.5107, 0.7887], ["O", 0.6559, 0.5445, 0.6934], ["O", 0.0254, 0.8277, 0.6856], ["O", 0.8158, 0.9012, 0.8545], ["O", 0.6385, 0.3151, 0.6396], ["O", 0.3382, 0.4108, 0.6915], ["Mg", 0.6613, 0.1589, 0.6567], ["La", 0.3062, 0.7116, 0.8833], ["O", 0.0043, 0.0063, 0.6374], ["O", 0.1474, 0.0924, 0.7403], ["O", 0.8, 0.8744, 0.7861], ["La", 0.5763, 0.2232, 0.8048], ["O", 0.2813, 0.4185, 0.8583], ["O", 0.0911, 0.5936, 0.8397], ["Mg", 0.3293, 0.5049, 0.9447], ["Mg", 0.4401, 0.3918, 0.8426], ["O", 0.3323, 0.9944, 0.8055], ["O", 0.4886, 0.6543, 0.8037], ["O", 0.5001, 0.5018, 0.9641], ["O", 0.7205, 0.5044, 0.794], ["O", 0.1783, 0.8489, 0.965], ["Mg", 0.1732, 0.7898, 0.8146], ["O", 0.8488, 0.6646, 0.6383], ["Mg", 0.8464, 0.7196, 0.7803], ["O", 0.3164, 0.1742, 0.6357], ["Mg", 0.3895, 0.9022, 0.7704], ["La", 0.0173, 0.6902, 0.9326], ["O", 0.6507, 0.3175, 0.9633], ["O", 0.2611, 0.8837, 0.9044], ["O", 0.9221, 0.6975, 0.7438], ["O", 0.4831, 0.7318, 0.6947], ["O", 0.1334, 0.6167, 0.6908], ["La", 0.8845, 0.1613, 0.7794], ["O", 0.2952, 0.8768, 0.7317], ["O", 0.8354, 0.6626, 0.9654], ["O", 0.1544, 0.3422, 0.9637], ["O", 0.6617, 0.9837, 0.9176], ["Mg", 0.6455, 0.9058, 0.7108], ["O", 0.501, 0.9935, 0.9637], ["La", 0.1425, 0.4269, 0.6668], ["Mg", 0.4977, 0.5689, 0.7115], ["Mg", 0.6845, 0.6549, 0.9411], ["O", 0.1233, 0.3591, 0.7732], ["O", 0.8058, 0.3029, 0.7494], ["O", 0.4879, 0.4955, 0.6369], ["Mg", 0.9327, 0.9286, 0.8199], ["Mg", 0.7478, 0.6301, 0.88], ["O", 0.8034, 0.286, 0.9008], ["O", 0.3109, 0.3324, 0.9166], ["Mg", 0.6049, 0.7819, 0.7715], ["Mg", 0.3482, 0.0784, 0.8832], ["Mg", 0.8059, 0.7394, 0.6736], ["Mg", 0.8374, 0.0077, 0.941], ["O", 0.9817, 0.7721, 0.8135], ["Mg", 0.2021, 0.2161, 0.7045], ["Mg", 0.2462, 0.1096, 0.8252], ["O", 0.4806, 0.2347, 0.8529], ["O", 0.1805, 0.8398, 0.6378], ["O", 0.3242, 0.1635, 0.9634], ["O", 0.6818, 0.8289, 0.6394], ["O", 0.4468, 0.6574, 0.9137], ["O", 0.1706, 0.0704, 0.8665], ["O", 0.9932, 0.5012, 0.9644], ["O", 0.832, 0.164, 0.6386], ["Mg", 0.4534, 0.5039, 0.8929], ["O", 0.0033, 0.5023, 0.6374], ["Mg", 0.5051, 0.6676, 0.6554], ["Mg", 0.9829, 0.3539, 0.9372], ["O", 0.4939, 0.1694, 0.9142], ["Mg", 0.9712, 0.9525, 0.8855], ["La", 0.2349, 0.5111, 0.8119], ["O", 0.7692, 0.1921, 0.8182], ["Mg", 0.606, 0.7572, 0.8392], ["O", 0.4978, 0.9949, 0.6376], ["La", 0.3568, 0.8588, 0.6785], ["Mg", 0.6447, 0.3355, 0.8886], ["Mg", 0.6606, 0.163, 0.938], ["La", 0.1067, 0.6402, 0.7395], ["O", 0.3813, 0.3208, 0.8019], ["O", 0.8164, 0.9003, 0.6997], ["O", 0.3198, 0.1261, 0.6902], ["Mg", 0.8838, 0.0437, 0.6649], ["O", 0.2385, 0.7067, 0.7835], ["Mg", 0.1725, 0.2494, 0.8838], ["O", 0.8698, 0.7759, 0.9083], ["Mg", 0.8849, 0.569, 0.8262], ["Mg", 0.5145, 0.8261, 0.9432], ["Mg", 0.2024, 0.2237, 0.7746], ["La", 0.706, 0.4615, 0.735], ["Mg", 0.3188, 0.0716, 0.7307], ["O", 0.0936, 0.5232, 0.9071], ["O", 0.62, 0.4895, 0.9106], ["Mg", 0.1648, 0.0027, 0.6592], ["O", 0.0793, 0.1148, 0.807], ["O", 0.341, 0.6735, 0.9647], ["Mg", 0.3444, 0.0033, 0.9425], ["O", 0.5948, 0.9484, 0.7548], ["O", 0.9999, 0.0118, 0.9636], ["O", 0.3335, 0.6602, 0.638], ["O", 0.5792, 0.5807, 0.8566], ["O", 0.6158, 0.0615, 0.6949], ["La", 0.7249, 0.0572, 0.8723], ["Mg", 0.493, 0.3308, 0.9403], ["Mg", 0.0184, 0.6712, 0.6598], ["O", 0.5092, 0.8595, 0.8545], ["O", 0.9966, 0.1257, 0.9082], ["O", 0.8354, 0.1754, 0.9625], ["Mg", 0.6312, 0.1333, 0.7344]]}, "definitions": "The barrier for holes is the channel's valence edge less the insulator's, and that for electrons is the insulator's conduction edge less the channel's. By our own rule, the glass's valence edge passes over one filled level for every 20 anions, which in oxides usually puts it 0.2 to 0.7 eV under the highest, and with nitrogen can put it further. Its conduction edge passes over up to as many empty levels that are spread over fewer than ten atoms.", "run_times": ["r²SCAN and HSE06 on the channel's crystal (8 atoms): 8 s on 16 vCPUs (Intel Xeon).", "melt, quench and vibrations of the glass with PET-MAD, 6 runs (126 atoms): 1,002 to 2,464 s each on 4 vCPUs (AMD EPYC, Intel Xeon).", "r²SCAN relaxation of the glass in the DFT code, 6 runs (126 atoms): 178 to 383 s each on 16 vCPUs (AMD EPYC, Intel Xeon).", "levels of the glass in the DFT code, once with HSE06 and twice with dielectric-dependent PBE0, 6 runs (126 atoms): 284 to 640 s each on 16 vCPUs (AMD EPYC, Intel Xeon).", "melt and quench of the insulator on the channel with PET-MAD, 10 runs (285 atoms): 657 to 2,538 s each on 16 vCPUs (AMD EPYC, Intel Xeon).", "r²SCAN relaxation of the stack in the DFT code, 10 runs (381 atoms): 284 to 684 s each on 16 vCPUs (Intel Xeon)."]}